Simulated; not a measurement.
{"formula": "Na2IrO3", "space_group": "C2/m", "property": "relaxed structure and ground state", "method": {"name": "revPBE+D3", "program": "dft", "in_general": "The crystal is relaxed with density functional theory in a plane-wave PAW code, using revPBE+D3, with spin. That is revPBE, a GGA functional, with the D3(BJ) correction for dispersion forces. DFT starts from a learned potential's guess (PET-MAD or PET-OMat) where that lies near the starting structure, and from the starting structure too where the guess goes far. A few collinear magnetic orders are tried wherever a moment survives, and the relaxation keeps the starting symmetry unless such an order lowers it. All this is at 0 K, for perfectly ordered crystals, without zero-point energy, spin–orbit coupling or a Hubbard U.", "caveats": ["The ground state's runs didn't search the filling of the open d or f shell, so a state of lower energy, perhaps with a gap, may have been missed."]}, "caution": "Some of these results are doubtful; see the notes after them.", "values": {"volume_Å3_per_atom": 11.26, "density_g_per_cm3": 7.04, "formation_energy_eV_per_atom": -1.196, "band_gap_eV": 0.0, "magnetic_order": "ferromagnetic", "net_spin_moment_μB_per_formula_unit": 1.0, "largest_atomic_spin_moment_μB": 0.45}, "structure": {"cell": {"a": 5.479, "b": 9.451, "c": 5.537, "beta": 109.57}, "sites": [["Na", "2a", 0, 0, 0], ["Na", "2d", 0, 0.5, 0.5], ["Na", "4g", 0, 0.3415, 0], ["Ir", "4h", 0, 0.167, 0.5], ["O", "4i", 0.2058, 0, 0.71], ["O", "8j", 0.2459, 0.184, 0.2924]], "relaxed_in": "revPBE+D3", "starting_structure": "a calculated one from the Materials Project", "before_relaxation": {"space_group": "C2/m", "cell": {"a": 5.477, "b": 9.47, "c": 5.533, "beta": 109.67}, "sites": [["Na", "2a", 0, 0, 0], ["Na", "2d", 0, 0.5, 0.5], ["Na", "4g", 0, 0.3405, 0], ["Ir", "4h", 0, 0.1669, 0.5], ["O", "4i", 0.204, 0, 0.709], ["O", "8j", 0.2453, 0.1843, 0.2928]]}}, "notes_on_the_results": {"notes": ["Relaxed Na₂IrO₃: space group C2/m, 12 atoms in the primitive cell, 11.26 Å³ per atom, 7.04 g/cm³", "Neighbours: Na1 has 6 O (2 at 2.25 and 4 at 2.45 Å) [NaO₆ octahedron, angles 80 to 100°]. Na2 has 6 O at 2.28 Å [NaO₆ octahedron, angles 81 to 99°]. Na3 has 6 O (2 at 2.28, 2 at 2.38 and 2 at 2.47 Å) [NaO₆ octahedron, angles 78 to 102°]. Ir has 6 O (2 at 2.04, 2 at 2.05 and 2 at 2.06 Å) [IrO₆ octahedron, angles 79 to 95°]. O1 has 2 Ir at 2.06 Å and 4 Na (1 at 2.25, 1 at 2.28 and 2 at 2.38 Å). O2 has 2 Ir at 2.04 and 2.05 Å (101° apart) and 4 Na (2 at 2.28, 1 at 2.45 and 1 at 2.47 Å). The shortest Na–Na distance is 3.00 Å, Na–Ir 3.15 Å and Ir–Ir 3.16 Å.", "Formation energy: −1.196 eV per atom, from bcc Na (space group Im-3m), fcc Ir (space group Fm-3m) and O₂ molecules.", "Magnetism: undecided, since the lowest states are too close to rank with confidence. One has opposed spins and no net moment, and the results here are for another, which is ferromagnetic, with a net moment of 1.00 μB per formula unit (μ₀M = 0.173 T). The moments within atomic spheres, whose radii are about 0.4 of each atom's shortest bond and so grow with it, are Ir 0.45, O1 0.10, O2 0.11 μB.", "No state is clearly lower than this one, of those found from 14 collinear starts. On the structure relaxed from parallel spins, rougher runs with fewer k-points give the states these energies in meV per Ir, by the share of Ir–Ir pairs that are opposed: none at 3.16 Å and all at 5.52 Å, 0.0; parallel, 0; 1/3 at 3.16 Å and all at 5.52 Å, +24; 1/3 at 3.16 Å and none at 5.52 Å, +26. With the full k-points, and relaxed only where that promised a gain, the best other state lies 0.1 meV per Ir lower. That is within these runs' error, and here parallel spins are shown. The list leaves out further states, from +26 up.", "Band gap (revPBE+D3): none, so it is a metal. The density of states at the Fermi level, averaged over about 0.1 eV, is 0.55 per eV per atom. Its spin polarisation is 99%, in favour of the minority spin. It is a half-metal: the majority spin has a gap of 1.94 eV, with the Fermi level 0.13 eV above the gap's lower edge."]}, "run_times": {"this_calculation": ["revPBE+D3 single point, 8 runs (12 atoms): from 5 s (135 k-points, light settings) to 9 s (192 k-points, spin-polarised, light settings) on 4 vCPUs (AMD EPYC), summing to 65 s.", "revPBE+D3 single point, 14 runs (spin-polarised): from 4 s (24 atoms, 81 k-points, light settings) to 24 s (24 atoms, 405 k-points) on 16 vCPUs (AMD EPYC), summing to 2.2 min.", "revPBE+D3 relaxation (12 atoms, 288 k-points, spin-polarised, 6 steps): 21 s on 16 vCPUs (AMD EPYC).", "revPBE+D3 single point (12 atoms, 135 k-points, spin-polarised, light settings): 21 s on 4 vCPUs (AMD EPYC).", "revPBE+D3 single point with band energies, 3 runs (12 atoms, 810 k-points, spin-polarised): from 10 s (bands at 10 k-points) to 21 s (bands at 476 k-points) on 16 vCPUs (AMD EPYC), summing to 42 s.", "s-dftd3, D3 dispersion energies at several volumes (12 atoms): 1 s on 4 vCPUs (AMD EPYC).", "Together these used 58 vCPU-minutes."]}}